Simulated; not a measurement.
{"material": "amorphous B₆₁C₂₇N₁₂ at 1.921 g/cm³", "family": "covalent amorphous films", "design": {"base": "B", "second": "C", "second_percent": 27, "third": "N", "third_percent": 12, "fourth": null, "fourth_percent": 0, "packing": 65}, "nominal_atomic_percent": {"B": 61.0, "C": 27.0, "N": 12.0}, "method": "One cell of this glass, which learned potentials quenched from the melt and DFT then relaxed. One cell's values scatter about the glass's. Springs hindered gas molecules from forming while it was hot, and where there is Si they also hinder any O from bonding to C or H. The density is an input. So fast a quench leaves far more dangling bonds than a real film has, and the composition may really crystallise or unmix. VASP then calculated the cells in r²SCAN+rVV10 at one k-point, without spin. A cell counts as relaxed if no force is over 0.15 eV/Å. A learned potential proposes how the ions follow a strain or a field, and directions in which it slides are pinned. That can leave one cell's modulus a fifth too high. The moduli are Voigt's averages, an upper bound. Neighbours are counted within 0.4 Å of the sum of their covalent radii but not across four-membered rings, and their means are over the atoms other than hydrogen. The mean bond length averages each kind of bond's median, and leaves out bonds to hydrogen. The formation energy is from the elements' crystals and molecules, whose runs had their own cutoff and k-meshes, with no correction. The electrons' responses are plain r²SCAN's. The spectrum is of independent electrons on a finer mesh, with the empty bands raised by HSE06's shift. The index is at 633 nm, from ε∞ in a finite field, with that spectrum's dispersion. A defect's absorption can pull a cell's index below √ε∞.", "check_against_measurements": {"summary": "Against measurements on deposited films, at their measured densities, this method's mean error, and its root-mean-square error in a change, were: Young's modulus 15% high and 31% (9 cases, and 4 with no value); index 31% high and 76% (10 cases, and 7 with no value); dielectric constant κ 4% low and 23% (13 cases, and 1 with no value). Over amorphous materials of all sorts, they were 1% high and 2% for 50 bond lengths, and 1% high and 13% for 53 coordination numbers. The index did no better than predicting no change. No formation energy or thermal conductivity was compared.", "properties": {"Young's modulus": {"bar": "missed, with an error in a change of 31%, against a bar of 22% and 143% for predicting no change", "least_change_taken_as_resolved": "37%"}, "dielectric constant κ": {"bar": "missed, with an error in a change of 23%, against a bar of 15% and 40% for predicting no change", "least_change_taken_as_resolved": "27%"}, "mean bond length": {"bar": "missed, with an error in a change of 2.7% among films, against a bar of 2% and 22% for predicting no change", "least_change_taken_as_resolved": "4%"}, "mean coordination number": {"bar": "missed, with an error in a change of 13% (15% among films), against a bar of 10% and 69% for predicting no change", "least_change_taken_as_resolved": "17%"}}, "failed": {"refractive index": "an error in a change of 76%, against a bar of 3.5% and 18% for predicting no change"}}, "atoms_in_the_cell": {"B": 62, "C": 27, "N": 12}, "density_g_per_cm3": 1.921, "youngs_modulus_gpa": 171.896, "mean_coordination": 3.644, "mean_bond_length_angstrom": 1.606, "formation_energy_ev_per_atom": 0.086, "pressure_gpa": -2.531, "static_dielectric_constant": 8.863, "refractive_index": 2.748, "bulk_modulus_gpa": 116.323, "shear_modulus_gpa": 68.555, "electronic_dielectric_constant": 6.594, "hse06_gap_between_levels_at_gamma_ev": 1.425, "failures": [], "structure_from_the_learned_potential": {"cubic_cell_side_angstrom": 10.017, "positions_angstrom": {"B": [[7.154, 9.072, 4.245], [6.043, 1.086, 6.672], [7.714, 7.494, 1.631], [8.12, 5.946, 6.209], [6.542, 5.546, 6.64], [1.533, 3.909, 4.52], [1.717, 0.027, 4.896], [8.646, 1.513, 6.734], [8.234, 1.699, 9.912], [7.007, 9.305, 8.122], [3.451, 5.749, 1.462], [6.554, 7.58, 4.176], [6.036, 6.224, 2.403], [9.854, 3.782, 9.998], [5.514, 4.811, 8.83], [5.828, 2.554, 0.044], [4.195, 7.965, 2.376], [8.583, 5.078, 2.464], [0.716, 5.553, 2.263], [5.27, 6.616, 7.228], [2.834, 7.693, 6.732], [8.51, 9.036, 5.379], [9.614, 5.559, 9.398], [7.605, 5.624, 7.905], [5.492, 0.458, 2.212], [4.591, 9.857, 8.373], [9.171, 8.332, 2.253], [9.818, 6.506, 6.328], [3.088, 9.002, 4.357], [1.734, 5.019, 0.817], [8.414, 8.956, 7.249], [9.028, 2.504, 1.905], [9.355, 7.472, 7.985], [3.362, 0.189, 3.086], [0.203, 4.988, 4.747], [4.572, 7.051, 4.666], [6.487, 2.692, 5.511], [2.5, 8.644, 9.323], [0.307, 9.541, 5.604], [4.81, 8.943, 6.207], [6.598, 5.194, 4.995], [8.874, 9.956, 1.645], [7.564, 6.551, 0.24], [1.685, 8.509, 5.599], [4.336, 1.078, 4.894], [6.813, 8.069, 0.251], [0.921, 7.765, 8.687], [5.406, 6.987, 0.064], [9.745, 7.33, 3.542], [0.168, 8.741, 1.026], [3.322, 6.297, 8.93], [7.561, 8.937, 2.409], [3.893, 3.988, 0.419], [7.021, 3.004, 8.005], [0.016, 7.876, 5.148], [3.997, 2.77, 1.617], [8.651, 7.574, 6.283], [9.631, 4.015, 7.324], [7.746, 1.322, 3.315], [7.592, 3.036, 3.649], [4.2, 0.323, 0.685], [0.644, 2.363, 6.267]], "C": [[3.641, 9.733, 9.393], [2.451, 3.952, 3.272], [9.117, 0.113, 6.395], [4.752, 6.727, 1.517], [5.919, 6.26, 4.029], [5.672, 9.761, 7.349], [8.176, 0.211, 0.258], [6.608, 4.443, 7.826], [0.209, 5.15, 0.779], [8.428, 6.428, 8.92], [9.7, 5.778, 3.43], [6.754, 0.123, 3.153], [5.084, 1.65, 1.166], [7.441, 5.909, 1.688], [4.369, 7.394, 6.232], [2.224, 1.452, 4.734], [2.411, 7.409, 8.201], [1.619, 2.584, 5.27], [7.317, 9.351, 9.611], [3.29, 2.864, 2.967], [9.48, 5.014, 6.133], [4.907, 6.301, 8.716], [2.98, 5.226, 0.003], [1.164, 8.479, 0.04], [2.266, 5.091, 2.334], [4.187, 9.514, 2.022], [3.27, 1.605, 3.751]], "N": [[8.462, 3.611, 2.665], [5.086, 3.768, 9.697], [9.898, 4.329, 8.661], [5.387, 1.775, 5.607], [7.244, 2.055, 6.796], [9.622, 2.524, 7.071], [7.051, 2.336, 9.285], [8.921, 1.197, 2.492], [9.292, 2.585, 0.466], [4.163, 9.729, 5.22], [3.734, 7.743, 3.744], [6.827, 3.769, 4.635]]}}, "structure_relaxed_by_dft": {"cubic_cell_side_angstrom": 10.017, "positions_angstrom": {"B": [[7.131, 9.226, 4.346], [6.047, 1.116, 6.618], [7.702, 7.534, 1.637], [8.214, 6.099, 6.25], [6.632, 5.617, 6.639], [1.193, 3.624, 4.323], [2.34, 9.898, 5.332], [8.637, 1.645, 6.832], [8.239, 1.699, 9.899], [7.1, 9.463, 8.113], [3.447, 5.647, 1.471], [6.646, 7.735, 4.131], [6.071, 6.252, 2.389], [9.848, 3.791, 9.982], [5.51, 4.765, 8.784], [5.804, 2.505, 10.004], [4.248, 7.915, 2.331], [8.632, 5.136, 2.439], [0.672, 5.522, 2.258], [5.342, 6.65, 7.223], [2.878, 7.623, 6.721], [8.553, 9.215, 5.394], [9.595, 5.567, 9.411], [7.59, 5.673, 7.988], [5.504, 0.463, 2.193], [4.641, 9.838, 8.415], [9.153, 8.36, 2.244], [9.884, 6.666, 6.437], [2.847, 8.721, 4.09], [1.732, 4.945, 0.836], [8.544, 9.107, 7.277], [9.038, 2.534, 1.91], [9.363, 7.593, 7.932], [3.36, 0.054, 3.117], [0.103, 4.901, 4.677], [4.654, 7.11, 4.682], [6.499, 2.732, 5.443], [2.542, 8.556, 9.346], [0.551, 9.482, 5.902], [4.718, 9.031, 6.306], [6.571, 5.261, 4.973], [8.695, 0.01, 1.784], [7.62, 6.583, 0.267], [1.749, 8.336, 5.569], [4.256, 1.179, 4.948], [6.771, 8.08, 0.297], [0.975, 7.686, 8.627], [5.378, 6.976, 0.036], [9.749, 7.408, 3.573], [0.144, 8.514, 0.994], [3.347, 6.244, 8.926], [7.53, 8.841, 2.653], [3.871, 3.936, 0.383], [7.051, 3.024, 8.004], [0.057, 7.964, 5.156], [4.006, 2.743, 1.634], [8.692, 7.72, 6.227], [9.75, 4.061, 7.277], [7.735, 1.415, 3.303], [7.603, 3.128, 3.633], [4.222, 0.29, 0.71], [0.18, 1.789, 6.011]], "C": [[3.688, 9.634, 9.429], [2.307, 3.813, 3.236], [9.311, 0.307, 6.302], [4.733, 6.671, 1.494], [6.011, 6.367, 4.015], [5.717, 9.823, 7.368], [8.107, 0.247, 0.329], [6.675, 4.456, 7.826], [0.201, 5.157, 0.767], [8.441, 6.5, 8.933], [9.71, 5.832, 3.445], [6.76, 0.216, 3.125], [5.08, 1.631, 1.136], [7.471, 5.921, 1.674], [4.434, 7.471, 6.242], [2.06, 1.286, 4.642], [2.447, 7.34, 8.187], [1.093, 2.201, 4.9], [7.287, 9.397, 9.648], [3.232, 2.783, 2.962], [9.615, 5.156, 6.157], [4.915, 6.267, 8.685], [2.972, 5.187, 10.007], [1.171, 8.37, 0.01], [2.227, 5.013, 2.342], [4.248, 9.466, 2.029], [3.211, 1.539, 3.769]], "N": [[8.514, 3.67, 2.672], [5.032, 3.698, 9.603], [9.92, 4.368, 8.648], [5.412, 1.795, 5.521], [7.22, 2.085, 6.762], [9.653, 2.608, 7.021], [7.054, 2.322, 9.256], [8.953, 1.255, 2.555], [9.268, 2.607, 0.458], [3.83, 9.979, 5.625], [3.758, 7.668, 3.716], [6.81, 3.851, 4.61]]}}, "run_times": ["melt and quenches on learned NEPs in LAMMPS, and an anneal on PET-MAD-S 1.6, 6 runs (99 to 101 atoms): 5,106 to 7,591 s each on 4 vCPUs (AMD EPYC).", "r²SCAN+rVV10 relaxation in VASP, 6 runs (99 to 101 atoms): 348 to 1,433 s each on 16 vCPUs (AMD EPYC, Intel Xeon).", "r²SCAN response to a field in VASP, 4 runs (99 to 101 atoms): 980 to 2,108 s each on 16 vCPUs (AMD EPYC, Intel Xeon).", "r²SCAN response to a field in VASP (again, by damped steps, as the Born charges had missed their sum rule), with no result, 2 runs: 3,790 to 8,478 s each on 16 vCPUs (AMD EPYC).", "r²SCAN+rVV10 force constants in VASP, 4 runs (99 to 101 atoms): 415 to 826 s each on 16 vCPUs (AMD EPYC, Intel Xeon).", "r²SCAN+rVV10 elastic constants in VASP, 6 runs (99 to 101 atoms): 499 to 1,348 s each on 16 vCPUs (AMD EPYC, Intel Xeon).", "HSE06 levels in VASP, 4 runs (99 to 101 atoms): 74 to 102 s each on 16 vCPUs (AMD EPYC).", "r²SCAN optical spectrum in VASP, 4 runs (99 to 101 atoms): 174 to 448 s each on 16 vCPUs (AMD EPYC, Intel Xeon).", "r²SCAN response to a field in VASP (again, by damped steps, as the Born charges had missed their sum rule), 2 runs (101 atoms): 2,928 to 6,886 s each on 16 vCPUs (AMD EPYC)."]}